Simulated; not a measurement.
{"material": "amorphous Hf₇₈Ba₂₂ oxide", "nominal_atomic_percent": {"Ba": 7.91, "Hf": 28.06, "O": 64.03}, "how_its_cells_were_made": "The learned potential PET-MAD-S 1.6 cooled 6 melts of about 100 atoms (starting temperature 4400 to 4500 K) at 97 to 99 K/ps, with its pressure corrected to DFT's, to 45% of their starting temperature, and then to 300 K in a few ps. VASP, in r²SCAN+rVV10 without spin, then relaxed each glass's atoms and volume at 0 K. Springs kept the hot anions from pairing. So fast a quench leaves more disorder than a real glass has, and the composition may really crystallise or unmix.", "cell": "Number 3 of 6. One cell's values scatter about the glass's.", "atoms_in_the_cell": {"Ba": 8, "Hf": 28, "O": 64}, "structure": {"method": "A learned potential's quench, last relaxed in r²SCAN+rVV10 by our DFT code.", "cubic_cell_side_angstrom": 11.286, "positions_angstrom": {"Ba": [[9.58, 8.61, 7.08], [1.55, 6.3, 5.96], [3.81, 1.49, 9.27], [3.82, 8.58, 3.86], [7.21, 10.31, 9.35], [5.8, 0.28, 1.61], [4.41, 3.77, 5.37], [9.37, 0.38, 1.73]], "Hf": [[4.52, 6.57, 7.96], [0.89, 7.82, 1.26], [5.07, 4.45, 11.19], [10.02, 6.62, 3.61], [1.9, 5.62, 10.02], [9.11, 8.0, 0.03], [9.0, 5.0, 0.77], [5.99, 10.8, 5.9], [3.17, 5.53, 2.27], [0.28, 1.57, 7.61], [1.58, 11.09, 1.15], [2.14, 0.55, 4.97], [7.53, 8.79, 3.53], [2.66, 2.54, 2.21], [10.55, 3.33, 5.23], [7.77, 3.43, 3.62], [6.15, 7.77, 0.62], [7.68, 2.7, 7.24], [3.08, 8.89, 10.5], [7.58, 2.5, 10.46], [7.45, 5.67, 5.96], [3.1, 9.86, 7.01], [0.33, 10.09, 9.64], [10.39, 4.68, 8.69], [0.18, 9.35, 3.94], [0.03, 2.35, 10.73], [7.5, 5.86, 9.1], [8.83, 0.46, 5.26]], "O": [[6.84, 1.56, 5.64], [9.56, 8.65, 3.15], [9.8, 9.14, 9.79], [2.1, 9.38, 8.6], [3.1, 2.01, 4.03], [11.02, 5.09, 4.5], [1.75, 9.67, 5.44], [3.76, 7.99, 6.71], [0.96, 1.84, 1.3], [6.95, 1.61, 8.69], [6.49, 4.78, 4.38], [8.99, 4.79, 2.79], [9.36, 2.08, 3.97], [2.29, 10.77, 10.55], [0.63, 1.84, 5.46], [9.35, 6.0, 10.25], [4.84, 6.28, 1.0], [10.85, 7.75, 5.16], [8.3, 3.9, 8.91], [4.09, 10.95, 5.14], [10.35, 10.59, 5.0], [3.6, 6.01, 4.07], [11.25, 3.78, 7.08], [2.65, 9.04, 1.22], [5.05, 9.15, 10.79], [0.29, 4.36, 10.47], [4.99, 10.56, 7.62], [1.44, 11.0, 3.27], [11.02, 10.97, 7.99], [7.4, 7.66, 10.12], [10.39, 6.72, 1.37], [7.9, 10.58, 6.67], [5.59, 2.54, 10.85], [2.29, 0.61, 7.05], [8.96, 5.95, 7.55], [3.36, 0.8, 1.37], [1.39, 1.99, 9.27], [9.43, 3.02, 0.31], [6.23, 9.01, 5.06], [8.64, 4.02, 5.66], [0.06, 9.65, 1.68], [7.66, 10.81, 3.77], [8.22, 7.01, 4.58], [7.22, 4.54, 11.2], [10.22, 2.39, 9.06], [3.5, 5.13, 7.3], [1.17, 7.55, 3.22], [7.83, 6.73, 1.24], [11.17, 0.21, 11.02], [3.29, 7.09, 9.51], [7.91, 9.32, 0.85], [4.17, 3.82, 1.74], [0.93, 8.26, 10.57], [7.75, 0.7, 11.16], [5.9, 8.68, 2.37], [5.54, 5.59, 9.54], [7.03, 2.4, 2.23], [3.26, 4.21, 10.3], [6.52, 6.84, 7.41], [1.76, 4.25, 2.65], [9.52, 1.79, 6.64], [2.05, 6.26, 0.67], [0.61, 6.01, 8.5], [6.41, 4.23, 7.05]]}}, "density": {"method": "The volume that VASP's r²SCAN+rVV10 gave after the learned potential's quench.", "known_error": "It was 4% from the measured density (root mean square) in 45 oxide glasses and dense films.", "g_per_cm3": 8.23}, "thermal_conductivity": {"method": "Calculated by the harmonic theory of Allen and Feldman, in r²SCAN+rVV10 without spin, by our plane-wave PAW DFT code. That relaxed the cell's atoms again at its volume, to 0.003 eV/Å, and found its force constants by perturbation theory, at 500 eV and Γ. They were interpolated to 4×4×4 wavevectors, with the long-ranged forces of the Born charges. A mode's diffusivity sums its couplings to the others by the heat flux, and we gave that sum's delta function a Gaussian's standard deviation of 1 meV, which is four spacings of the lower half of the modes. The modes have Bose–Einstein statistics, and the structure is frozen at every temperature. Anharmonicity, the long free paths of sound waves, any electrons' heat and a film's interfaces are left out.", "known_error": "It usually reads low, and it failed its check on films. For about 55 bulk oxide glasses at room temperature, it gave a median 0.8 of the measured value, and 0.65 to 1.1 for eight in ten. About a quarter of those were measured as diffusivities, which we multiplied by our own heat capacities. For 19 oxide and nitride films the median was 0.8 too, but that range was 0.5 to 1.6, and it predicted the changes between one laboratory's films no better than assuming none. In–Zn and In–Ga–Zn oxides read 0.45 to 0.75, and no oxide of Hf or Zr could be checked. Other temperatures are nearly unchecked, and the cold values can be much lower still, as Si₃N₄'s was at 100 K.", "cautions": ["Some of these results are doubtful; see the notes after them."], "at_300_k_w_per_m_k": 0.668, "along_x_y_and_z_at_300_k_w_per_m_k": [0.672, 0.689, 0.645], "by_temperature_w_per_m_k": {"100 K": 0.368, "150 K": 0.479, "200 K": 0.563, "250 K": 0.625, "300 K": 0.668, "400 K": 0.723, "500 K": 0.753, "600 K": 0.771}, "notes_on_the_results": {"cautions": ["In this cell, some interpolated modes away from Γ are imaginary, and are left out."]}}, "dielectric_response": {"method": "Perturbation theory in r²SCAN+rVV10 by our DFT code, on a shifted 2×2×2 mesh, with the ions' part from the harmonic modes at Γ. One soft mode can dominate that part in a cell.", "known_error": "These weren't themselves checked against measurements. In 356 oxide cells both constants were a median 2% above those of a method in VASP, whose static constant erred by about 25% against measured oxides. That one was 1.6 to 1.8 times too high for five of nine films with much La or Zr, and only 0.4 to 0.6 of the four highest measured constants, those of Nb₂O₅, SrTa₂O₆, LaLuO₃ and a bismuth borate.", "electronic_dielectric_constant": 3.98, "static_dielectric_constant": 18.6, "mean_born_charges_e": {"Ba": 2.86, "Hf": 4.74, "O": -2.43}}, "run_times": ["r²SCAN+rVV10 relaxation, perturbation theory with a field and Allen–Feldman sums in our DFT code (100 atoms): 928 s on 16 vCPUs (AMD EPYC)."]}